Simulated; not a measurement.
{"title": "The residual resistivity of TiSi2 (C54) with In on sites of Si, 2.9 for each 100 of all its sites, which is 4% of its Si sites", "composition, at.%": {"Ti": 33.3, "Si": 63.8, "In": 2.9}, "the perfect crystal": "TiSi2 (C54), Fddd (70)", "series": ["The residual resistivity of TiSi2 (C54) with In on sites of Si", "The residual resistivity of TiSi2 (C54) with defects, about 3 for each 100 of all the crystal's sites", "The residual resistivity of silicides with In on sites of Si, about 3 for each 100 of all the crystal's sites"], "method": "The Kubo–Greenwood formula, summed by our own script on the levels and velocities of plane-wave PAW DFT in VASP 6.6.1, in r²SCAN, PBEsol and LDA, all on structures that PBEsol relaxed at 400 eV on 2×2×2 k-points. Each method has one self-consistent run on each cell, on 8 other inequivalent k-points, at 400 eV, with a Gaussian smearing of 0.1 eV and the PBE PAW datasets Si, Ti_pv and In. The runs have no spin, and no moments were tried. A periodic cell conducts perfectly by itself, so each one's conductivity, as a mean over directions, was summed with an added scattering rate η of 0.1 to 0.5 eV (a Lorentzian's half width), and fitted to 1/(ρ + aη) + cη. The result is the cells' mean ρ, and the extrapolation is our own. The atoms are at rest, so it leaves out phonons, as well as grain boundaries, surfaces, spin–orbit coupling and localisation beyond the cell.", "structures found by": "Three supercells of different shapes each had 70 Ti and 140 Si sites. In each, 6 random Si atoms were replaced by In. Each cell was shaken and relaxed on the learned potential PET-MAD, and PBEsol then relaxed its atoms and its cell. The disorder is frozen in, and wasn't annealed. We didn't calculate whether the crystal would hold so much, or would hold it in this form, so a real film may instead have other defects, clusters or a second phase.", "our tests": "We compared about 680 of our results with about 3 defects for each 100 sites, in PBEsol, with the dilute limit by another method and program, which they needn't match exactly. In hosts with ample carriers, about 530 defects with no spin gave a median of 0.99 times that limit, with four fifths between 0.78 and 1.22 times, and all between 0.3 and 2.5. Another 70 weak scatterers, whose limit is under 5 µΩ·cm, gave 0.8 to 2.3 times, and 34 that were run with spin 0.2 to 1.9. In semimetals and other hosts with few carriers, 46 gave 0.1 to 3.3 times. That leaves out the cases that we call unresolved and ten whose guests lay in another place, and no larger amount was compared. The functionals share these errors, so their spread is no bound on them.", "lab check": "This method narrowly passed its lab check on crystals. r²SCAN (or PBEsol, for three with moments) was off by a factor of 1.32 on average, where our limit for passing is 1.35, against the measured residual resistivities of 21 crystals with 2 to 26% of vacancies or solutes. It gave 0.6 to 1.3 times the measured value, but 3.5 times for one nitride whose perfect crystal is unstable. It put in the right order all ten pairs that differ only in amount, and whose measured values differ by over 20%. None had interstitials or exchanged atoms, and none was of NiAl, TiN, Ru, Mo, Rh or Ir.", "results": {"r²SCAN": {"the residual resistivity, in µΩ·cm": 18.3, "the same from each cell alone, µΩ·cm": [16.5, 18.2, 20.2], "the same from η of 0.2 to 0.6 eV, µΩ·cm": 20.9, "the same for the perfect crystal, which should give zero, µΩ·cm": 1.1, "states at the Fermi level, per eV and atom": 0.37, "the perfect crystal's states there": 0.36}, "PBEsol": {"the residual resistivity, in µΩ·cm": 18.0, "the same from each cell alone, µΩ·cm": [16.2, 18.2, 19.5], "the same from η of 0.2 to 0.6 eV, µΩ·cm": 21.0, "the same for the perfect crystal, which should give zero, µΩ·cm": 1.4, "states at the Fermi level, per eV and atom": 0.4, "the perfect crystal's states there": 0.39}, "LDA": {"the residual resistivity, in µΩ·cm": 18.0, "the same from each cell alone, µΩ·cm": [16.3, 18.2, 19.4], "the same from η of 0.2 to 0.6 eV, µΩ·cm": 21.1, "the same for the perfect crystal, which should give zero, µΩ·cm": 1.4, "states at the Fermi level, per eV and atom": 0.41, "the perfect crystal's states there": 0.4}}, "the methods' range, as % of their mean": 2, "the resistivity over the number of defects for each 100 of all the sites, µΩ·cm": {"r²SCAN": 6.4, "PBEsol": 6.3, "LDA": 6.3}, "each element's rough share of the states at the Fermi level within the atoms' spheres, in r²SCAN, %": {"Ti": 81, "Si": 16, "In": 3}, "the relaxed cells, in PBEsol": {"density, g/cm³": 4.37, "the perfect crystal's density, g/cm³": 4.18, "swelling over the perfect crystal with as many sites, % by volume (unsure by 0.5 points or more)": 2.5, "the largest principal strain of any cell against the perfect crystal, at equal volumes, % (unsure by up to 2 points)": 0.1, "rms move of the atoms from their sites, Å": 0.06, "shortest and typical distance from an atom of the first element to the nearest of the second, Å": {"In–In": [2.7, 4.89], "In–Ti": [2.64, 2.66], "In–Si": [2.59, 2.66], "Ti–Ti": [2.96, 3.13], "Ti–Si": [2.46, 2.54], "Si–Si": [2.44, 2.52]}}, "the first cell": {"vectors, Å": [[-4.796, -12.352, 4.277], [4.8, 4.125, 12.855], [-12.007, 8.246, 4.289]], "atoms, Å": [["Si", -3.58, -8.84, 6.41], ["Si", -14.4, -2.61, 12.82], ["Si", -2.39, -5.45, 8.57], ["Si", -3.6, -3.38, 6.43], ["Si", -3.73, -0.66, 6.51], ["Si", -2.41, -2.73, 8.61], ["Si", -2.42, 2.79, 8.57], ["Si", -1.23, 0.69, 6.42], ["Si", -1.2, 3.41, 6.45], ["Si", -0.03, 1.33, 8.61], ["Si", -4.82, -5.46, 12.83], ["Si", -3.6, -7.51, 10.71], ["Si", -3.61, -4.83, 10.71], ["Si", -2.41, -6.86, 12.83], ["Si", -2.5, -1.39, 12.97], ["Si", -1.2, -3.49, 10.71], ["Si", -0.01, -2.72, 12.85], ["Si", -0.03, 2.8, 12.85], ["Si", 1.2, 0.77, 10.79], ["Si", 1.17, 3.43, 10.72], ["Si", 2.42, 1.35, 12.9], ["Si", -2.35, -5.48, 17.02], ["Si", -1.22, -7.52, 14.95], ["Si", -1.18, -4.8, 14.95], ["Si", -4.86, -10.95, 4.14], ["Si", -4.81, -5.47, 4.3], ["Si", 1.21, -3.41, 14.99], ["Si", 1.21, -0.74, 15.04], ["Si", -2.4, -6.92, 4.29], ["Si", -1.21, -3.41, 2.2], ["Si", -1.15, -0.72, 2.06], ["Si", -11.99, 5.44, 8.61], ["Si", -4.79, -9.56, 8.53], ["Si", -6.05, 0.73, 6.44], ["Si", -6.03, 3.43, 6.46], ["Si", -4.84, 1.37, 8.57], ["Si", -9.58, -5.47, 12.83], ["Si", -3.62, 4.83, 6.45], ["Si", -8.4, -4.82, 10.69], ["Si", -2.41, 5.48, 8.57], ["Si", -7.19, -1.35, 12.84], ["Si", -6.01, -3.4, 10.7], ["Si", -6.02, -0.69, 10.72], ["Si", -4.83, -2.78, 12.86], ["Si", -4.81, 2.78, 12.85], ["Si", -3.64, 0.75, 10.7], ["Si", -3.62, 3.43, 10.71], ["Si", -2.41, 1.34, 12.84], ["Si", -2.39, 6.9, 12.85], ["Si", -1.21, 4.86, 10.72], ["Si", -6.02, -4.82, 14.96], ["Si", 0.0, 5.51, 12.87], ["Si", -4.81, -1.33, 17.13], ["Si", -3.6, -3.4, 14.97], ["Si", -3.63, -0.68, 15.02], ["Si", -2.42, -2.77, 17.15], ["Si", -7.23, -1.35, 4.29], ["Si", -1.25, 0.7, 15.02], ["Si", -1.24, 3.39, 14.99], ["Si", -4.85, -2.8, 4.28], ["Si", -4.91, 2.74, 4.39], ["Si", -3.61, 0.59, 2.15], ["Si", -2.42, 1.48, 4.28], ["Si", -7.19, -5.44, 8.57], ["Si", -5.98, -7.47, 6.44], ["Si", -5.99, -4.8, 6.43], ["Si", -4.78, -6.86, 8.57], ["Si", -4.84, -1.35, 8.59], ["Si", -8.39, 4.82, 6.44], ["Si", -13.16, -4.85, 10.64], ["Si", -7.19, 5.46, 8.56], ["Si", -12.0, -1.35, 12.84], ["Si", -10.77, -3.38, 10.65], ["Si", -10.78, -0.69, 10.71], ["Si", -9.58, -2.78, 12.8], ["Si", -9.6, 2.76, 12.85], ["Si", -8.4, 0.72, 10.71], ["Si", -8.4, 3.38, 10.71], ["Si", -7.2, 1.35, 12.85], ["Si", -7.21, 6.82, 12.85], ["Si", -6.0, 4.83, 10.71], ["Si", -5.97, 7.53, 10.69], ["Si", -4.8, 5.46, 12.85], ["Si", -9.54, -1.29, 17.1], ["Si", -8.39, -3.39, 14.97], ["Si", -8.36, -0.68, 14.97], ["Si", -7.22, -2.76, 17.11], ["Si", -7.2, 2.79, 17.13], ["Si", -5.99, 0.73, 14.98], ["Si", -6.0, 3.41, 14.99], ["Si", -4.81, 1.36, 17.13], ["Si", -9.61, 2.77, 4.3], ["Si", -3.62, 4.82, 15.0], ["Si", -3.59, 7.51, 15.01], ["Si", -7.25, 1.34, 4.3], ["Si", -11.96, -5.47, 8.53], ["Si", -10.83, -7.48, 6.4], ["Si", -10.8, -4.8, 6.4], ["Si", -9.58, -6.9, 8.54], ["Si", -9.6, -1.35, 8.56], ["Si", -8.4, -3.37, 6.41], ["Si", -8.42, -0.7, 6.43], ["Si", -7.21, -2.76, 8.56], ["Si", -7.22, 2.77, 8.59], ["Si", -13.18, 0.73, 10.71], ["Si", -1.18, -4.84, 6.45], ["Si", -11.99, 1.37, 12.86], ["Si", 0.06, -1.41, 8.53], ["Si", -10.79, 4.8, 10.73], ["Si", -10.82, 7.49, 10.74], ["Si", -9.58, 5.44, 12.87], ["Si", 2.38, 2.78, 8.58], ["Si", -13.18, -0.62, 15.0], ["Si", 0.01, -5.43, 12.83], ["Si", -10.77, 0.75, 14.98], ["Si", -10.78, 3.42, 15.0], ["Si", -9.58, 1.38, 17.11], ["Si", -9.59, 6.91, 17.17], ["Si", -8.38, 4.84, 15.0], ["Si", -8.37, 7.57, 15.03], ["Si", -7.2, 5.48, 17.15], ["Si", -7.15, 11.0, 17.15], ["Si", -5.89, 8.88, 15.12], ["Si", -10.81, -0.69, 19.22], ["Si", -9.56, 5.48, 4.31], ["Si", -14.41, -1.37, 8.55], ["Si", -8.37, 0.75, 19.22], ["Si", -13.2, -0.7, 6.42], ["Si", -11.98, -2.78, 8.53], ["Si", -12.0, 2.76, 8.59], ["Si", -10.8, 0.72, 6.43], ["Si", -10.8, 3.38, 6.45], ["Si", -9.61, 1.35, 8.58], ["Si", -9.58, 6.92, 8.56], ["Ti", -1.19, -6.17, 10.71], ["Ti", -2.39, -8.19, 8.57], ["Ti", -1.23, 2.16, 10.72], ["Ti", -2.47, 0.05, 8.51], ["Ti", -3.62, -6.16, 14.96], ["Ti", -0.01, 4.13, 8.58], ["Ti", -1.2, -2.06, 15.02], ["Ti", -2.41, -4.11, 12.84], ["Ti", 1.12, 2.0, 14.92], ["Ti", 0.04, 0.05, 12.98], ["Ti", -5.99, -10.28, 6.38], ["Ti", 2.39, 4.12, 12.83], ["Ti", -3.59, -6.15, 6.43], ["Ti", -4.8, -8.22, 4.27], ["Ti", -1.16, -2.1, 6.51], ["Ti", -2.4, -4.21, 4.32], ["Ti", 1.14, 2.09, 6.44], ["Ti", 0.01, 0.03, 4.35], ["Ti", -3.61, 6.19, 10.71], ["Ti", -4.81, 4.13, 8.58], ["Ti", -6.0, -2.05, 14.99], ["Ti", -7.2, -4.11, 12.83], ["Ti", -3.61, 2.07, 14.99], ["Ti", -4.81, 0.01, 12.85], ["Ti", -1.27, 6.14, 15.02], ["Ti", -2.41, 4.13, 12.85], ["Ti", -8.4, -6.07, 6.42], ["Ti", -4.85, -4.07, 17.03], ["Ti", -6.02, -2.05, 6.43], ["Ti", -7.22, -4.12, 4.3], ["Ti", -3.62, 2.07, 6.45], ["Ti", -4.89, 0.03, 4.29], ["Ti", -6.0, -6.17, 10.7], ["Ti", -7.15, -8.17, 8.65], ["Ti", -3.66, -2.08, 10.74], ["Ti", -4.8, -4.09, 8.57], ["Ti", -10.69, -1.98, 14.9], ["Ti", -11.93, -4.14, 12.73], ["Ti", -8.39, 2.08, 14.98], ["Ti", -9.59, 0.0, 12.85], ["Ti", -5.99, 6.17, 15.0], ["Ti", -7.2, 4.1, 12.85], ["Ti", -8.39, -2.03, 19.27], ["Ti", -4.74, 8.2, 12.86], ["Ti", -10.79, -2.04, 6.41], ["Ti", -7.19, 0.03, 17.11], ["Ti", -8.42, 2.06, 6.45], ["Ti", -4.82, 4.13, 17.14], ["Ti", -5.99, 6.18, 6.42], ["Ti", -7.2, 4.12, 4.29], ["Ti", -8.39, -2.04, 10.69], ["Ti", -9.58, -4.11, 8.53], ["Ti", -6.01, 2.07, 10.72], ["Ti", -7.22, 0.01, 8.58], ["Ti", 1.27, -2.08, 10.71], ["Ti", -12.0, 4.12, 12.87], ["Ti", -8.47, 10.35, 15.11], ["Ti", -9.69, 8.19, 12.98], ["Ti", -10.79, 2.08, 19.23], ["Ti", -12.0, 0.13, 17.11], ["Ti", -13.2, 2.06, 6.45], ["Ti", -9.6, 4.15, 17.14], ["Ti", -10.79, 6.08, 6.44], ["Ti", -7.2, 8.25, 17.2], ["Ti", -13.13, -2.01, 10.68], ["Ti", -14.33, -4.15, 8.42], ["Ti", -10.8, 2.05, 10.72], ["Ti", -12.0, -0.01, 8.57], ["Ti", -8.4, 6.08, 10.71], ["Ti", -9.6, 4.12, 8.58], ["In", -15.56, -3.43, 10.64], ["In", -1.21, -0.68, 10.75], ["In", -2.43, -1.36, 4.3], ["In", -8.42, -8.92, 6.42], ["In", -8.42, 8.89, 10.68], ["In", -7.14, 9.66, 12.93]]}, "run_times": ["relaxations with the learned potential PET-MAD, and not DFT, 4 runs (210 atoms): 32 to 34 s each on 4 vCPUs (Intel Xeon).", "PBEsol relaxation, in VASP, 4 runs (210 atoms): 601 to 2,581 s each on 32 vCPUs (AMD EPYC, Intel Xeon).", "r²SCAN single point with optical matrix elements, in VASP, 6 runs (210 atoms): 2,737 to 3,743 s each on 32 vCPUs (AMD EPYC, Intel Xeon).", "PBEsol single point with optical matrix elements, in VASP, 6 runs (210 atoms): 1,251 to 3,121 s each on 32 vCPUs (AMD EPYC).", "LDA single point with optical matrix elements, in VASP, 6 runs (210 atoms): 875 to 5,525 s each on 32 vCPUs (AMD EPYC, Intel Xeon)."]}